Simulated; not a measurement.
{"formula": "VCuZn", "space_group": "Cmme", "property": "relaxed structure and formation energy", "method": {"name": "r²SCAN", "program": "dft", "known_error": "On alloys and other crystals with few anions or none in our tests, it missed measured formation enthalpies by 0.05 eV per atom and volumes by 1.5% on average. Its competing phases and elements may have used any of our builds. Put on one zero, their energies agreed within 0.13 meV per atom in nine of ten, but about one magnetic run in fifty ended in another state."}, "notes": ["A learned potential took the relaxation's first steps, and DFT finished it. No distortion of lower symmetry was looked for, except any that an order of spins or orbitals brings, so the crystal may be unstable against one.", "In our tests the cohesive energies of 22 transition metals missed by 0.4 eV per atom on average, and a compound carries its elements' errors in proportion.", "The states at the Fermi level are averaged over about 0.1 eV.", "The formation energy is relative to bcc V, fcc Cu and hcp Zn.", "Our list of phases has no other structure of this formula, so none was compared."], "structure": {"cell": {"a": 3.228, "b": 3.899, "c": 12.196}, "sites": [["V", "4g", 0, 0.25, 0.0837], ["Cu", "4g", 0, 0.25, 0.7494], ["Zn", "4g", 0, 0.25, 0.411]], "relaxed_in": "r²SCAN", "before_relaxation": {"source": "a calculated one from the Alexandria database", "space_group": "Cmme", "cell": {"a": 3.265, "b": 3.941, "c": 12.391}, "sites": [["V", "4g", 0, 0.25, 0.0825], ["Cu", "4g", 0, 0.25, 0.7518], ["Zn", "4g", 0, 0.25, 0.4096]]}}, "values": {"formation_energy_eV_per_atom": -0.017, "energy_above_hull_meV_per_atom": 67, "cohesive_energy_eV_per_atom": 3.36, "band_gap_eV": 0.0, "states_at_fermi_level_per_eV_per_atom": 0.59, "unenhanced_sommerfeld_coefficient_mJ_per_K2_per_mol_of_atoms": 1.4, "density_g_per_cm3": 7.78, "volume_Å3_per_atom": 12.79, "magnetic_order": "none", "dimensions_of_bonding": 3, "is_polar": false, "nearest_neighbours_Å": {"Cu–Cu": 2.53, "V–V": 2.53, "Zn–Zn": 2.53}, "neighbours": {"V": "10 V (8 at 2.53 to 2.82 and 2 at 3.23 Å) and 4 Cu (2 at 2.60 and 2 at 2.82 Å)", "Cu": "4 Cu at 2.53 Å, 4 Zn (2 at 2.54 and 2 at 2.76 Å) and 4 V (2 at 2.60 and 2 at 2.82 Å)", "Zn": "8 Zn (4 at 2.53, 2 at 2.70 and 2 at 2.92 Å) and 4 Cu (2 at 2.54 and 2 at 2.76 Å)"}, "shortest_distances_of_other_pairs_Å": {"V–Zn": 3.99}, "lowest_mixture_of_other_formulas": [{"formula": "Cu3Zn", "space_group": "I4/mmm", "share_of_atoms": 0.444, "formation_energy_eV_per_atom": -0.076, "structure_is_by_analogy": true}, {"formula": "V2Zn3", "space_group": "I4/mmm", "share_of_atoms": 0.37, "formation_energy_eV_per_atom": -0.134, "structure_is_from": "Alexandria"}, {"formula": "V", "share_of_atoms": 0.185}], "energy_above_that_mixture_meV_per_atom": 67}, "notes_on_the_results": {"notes": ["The hull is built from a list of measured and predicted phases of these elements, in the same method. Most of those were relaxed by a learned potential and then loosely by DFT, which in a few left the potential's cell as it was. Where a further search of such a phase's structure and magnetic order ended lower and lowers the hull, that result counts.", "No lower state came from starting with parallel or opposed spins."]}, "run_times": {"relaxation_and_ground_state": ["The learned potential PET-OMat, first guess at the structure, which DFT may not use (6 atoms): 10 s on 4 vCPUs (AMD EPYC).", "r²SCAN single point, 7 runs (6 atoms): from 11 s (576 k-points, light settings) to 24 s (576 k-points, spin-polarised, light settings) on 4 vCPUs (AMD EPYC), summing to 2.0 min.", "r²SCAN single point, 4 runs (12 atoms, 288 k-points, spin-polarised, light settings): 12 to 26 s each on 16 vCPUs (AMD EPYC), summing to 74 s.", "r²SCAN relaxation (6 atoms, 600 k-points, 10 steps): 12 s on 16 vCPUs (AMD EPYC).", "r²SCAN single point with band energies (6 atoms, 576 k-points, bands at 475 k-points): 5 s on 16 vCPUs (AMD EPYC).", "Together these used 33 vCPU-minutes."]}}